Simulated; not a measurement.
{"formula": "Ca2LaZn2In2", "space_group": "R-3m", "property": "relaxed structure and formation energy", "method": {"name": "r²SCAN", "program": "dft", "known_error": "On alloys and other crystals with few anions or none in our tests, it missed measured formation enthalpies by 0.05 eV per atom and volumes by 1.5% on average. Its competing phases and elements may have used any of our builds. Put on one zero, their energies agreed within 0.13 meV per atom in nine of ten, but about one magnetic run in fifty ended in another state."}, "notes": ["A learned potential took the relaxation's first steps, and DFT finished it. No distortion of lower symmetry was looked for, except any that an order of spins or orbitals brings, so the crystal may be unstable against one.", "The hull is built from a list of measured and predicted phases of these elements, in the same method. Most of those were relaxed by a learned potential and then loosely by DFT, which in a few left the potential's cell as it was.", "The states at the Fermi level are averaged over about 0.1 eV.", "Our list of phases has no other structure of this formula, so none was compared."], "values": {"formation_energy_eV_per_atom": -0.448, "energy_above_hull_meV_per_atom": 63, "cohesive_energy_eV_per_atom": 2.71, "band_gap_eV": 0.0, "states_at_fermi_level_per_eV_per_atom": 0.37, "unenhanced_sommerfeld_coefficient_mJ_per_K2_per_mol_of_atoms": 0.87, "density_g_per_cm3": 5.0, "volume_Å3_per_atom": 27.48, "magnetic_order": "none", "dimensions_of_bonding": 3, "is_polar": false, "nearest_neighbours_Å": {"Zn–In": 2.74, "Ca–In": 3.17, "La–Zn": 3.36}, "neighbours": {"Ca": "4 In (3 at 3.17 and 1 at 3.99 Å), 3 Zn at 3.28 Å, 3 Ca at 3.63 Å and 1 La at 3.77 Å", "La": "6 Zn at 3.36 Å, 6 In at 3.48 Å and 2 Ca at 3.77 Å", "Zn": "3 In at 2.74 Å, 3 Ca at 3.28 Å and 3 La at 3.36 Å", "In": "3 Zn at 2.74 Å, 4 Ca (3 at 3.17 and 1 at 3.99 Å) and 3 La at 3.48 Å"}, "lowest_mixture_of_other_formulas": [{"formula": "CaIn", "space_group": "I4/mmm", "share_of_atoms": 0.286, "formation_energy_eV_per_atom": -0.586, "structure_is_from": "the Materials Project"}, {"formula": "CaZn2", "space_group": "Imma", "share_of_atoms": 0.286, "formation_energy_eV_per_atom": -0.318, "structure_is_from": "the Materials Project"}, {"formula": "LaZnIn", "space_group": "P6_3mc", "share_of_atoms": 0.286, "formation_energy_eV_per_atom": -0.6, "structure_is_from": "our own calculations"}, {"formula": "CaLaIn", "space_group": "P6_3/mmc", "share_of_atoms": 0.143, "formation_energy_eV_per_atom": -0.569, "structure_is_from": "OQMD"}], "energy_above_that_mixture_meV_per_atom": 63}, "structure": {"cell": {"a": 4.733, "c": 29.752}, "sites": [["Ca", "6c", 0, 0, 0.1266], ["La", "3a", 0, 0, 0], ["Zn", "6c", 0, 0, 0.3988], ["In", "6c", 0, 0, 0.2609]], "relaxed_in": "r²SCAN", "before_relaxation": {"source": "a calculated one from the Alexandria database", "space_group": "R-3m", "cell": {"a": 4.787, "c": 29.505}, "sites": [["Ca", "6c", 0, 0, 0.1264], ["La", "3a", 0, 0, 0], ["Zn", "6c", 0, 0, 0.3957], ["In", "6c", 0, 0, 0.262]]}}, "notes_on_the_results": {"notes": ["The formation energy is relative to fcc Ca, double hcp La, hcp Zn and tetragonal In.", "No lower state came from starting with parallel or opposed spins. The first, coarse run had moments, which died in the relaxation."]}, "run_times": {"relaxation_and_ground_state": ["The learned potential PET-MAD, first guess at the structure, which DFT may not use (7 atoms): 12 s on 4 vCPUs (AMD EPYC).", "r²SCAN single point, 7 runs (7 atoms): from 8 s (242 k-points, light settings) to 17 s (242 k-points, spin-polarised, light settings) on 4 vCPUs (AMD EPYC), summing to 94 s.", "r²SCAN single point, 3 runs (14 atoms, spin-polarised, light settings): from 8 s (121 k-points) to 13 s (128 k-points) on 16 vCPUs (AMD EPYC), summing to 32 s.", "r²SCAN relaxation, 2 runs (7 atoms, 242 k-points, spin-polarised, 6 steps): 17 to 23 s each on 16 vCPUs (AMD EPYC).", "r²SCAN single point with band energies (7 atoms, 338 k-points, bands at 150 k-points): 13 s on 16 vCPUs (AMD EPYC).", "Together these used 30 vCPU-minutes."]}}